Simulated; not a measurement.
{"formula": "MnFe", "space_group": "Imma", "property": "optical response and colour of a metal", "method": {"name": "r²SCAN", "program": "dft", "known_error": "In our tests on 21 metals, its reflectance near 633 nm missed the measured one by 4 percentage points in the median, but by 19 to 28 in copper, TiN and AuAl₂, and in an earlier test by 38 in VN."}, "notes": ["The spectrum is that of independent particles, without local fields or spin–orbit coupling. The free electrons' damping isn't calculated, but taken as 0.1 eV. The transitions between bands are smeared by 0.1 eV, and their lifetimes, which would smooth peaks and dips, are left out.", "A reflectance is a flat surface's at normal incidence, and the colour is that of its mirror reflection in daylight. They and ε are means over polarisations. The film is free-standing and has that mean ε, and the sunlight is AM1.5G. The sphere is far smaller than the wavelength, and a value for a range is a mean over photon energy.", "These are the figures of the magnetic order that is given, and can change much with that order. The plasma energy and colour can be far off if the moments are false.", "The lowest plasmon is taken as the first energy at which ε₁ rises through zero with an ε₂ under 2, or under 5 if that zero is sharp. The strongest peak of energy loss can lie far higher. Over 8 eV ε₁ often grazes zero, so the plasmon can be many eV wide, and another zero could have counted. Its energy hasn't been tested against measurement.", "The remaining notes are on the crystal's structure and ground state.", "r²SCAN puts the magnetic metals Cr, Fe and Co too low in energy beside many of their compounds, so one that has been made can seem unstable, most of all where that element is among its competing phases.", "A non-collinear magnetic order, of which none was calculated, may be lower.", "r²SCAN can give a metal moments that are too large, or that the real one lacks, and can choose the wrong order.", "r²SCAN's large moments on Mn made several metals' volumes over 5% too large in our tests."], "caution": "The crystal's structure or ground state is in some doubt; see the notes after the results.", "values": {"unscreened_plasma_energy_of_free_electrons_eV": 3.65, "least_unscreened_plasma_energy_over_polarisations_eV": 2.06, "polarisation_of_plasmon_and_onset": "along a", "lowest_plasmon_eV": 15.63, "interband_onset_eV": null, "reflectance_percent": {"450 nm": 54, "550 nm": 55, "633 nm": 61, "650 nm": 63}, "permittivity_at_633_nm": {"ε1": -4.1, "ε2": 24}, "interband_ε2": {"0.5 eV": 56, "0.75 eV": 35, "1 eV": 27, "1.25 eV": 29, "1.5 eV": 34, "2 eV": 23, "3 eV": 15, "5 eV": 8.0}, "plasmonic_quality_−ε1/ε2_at_633_nm": 0.17, "colour_CIELAB": {"L*": 80, "a*": 3, "b*": 2, "C*": 4}, "sunlight_absorbed_by_an_opaque_piece_percent": 41, "daylight_through_a_10_nm_film_percent": 21, "width_of_hyperbolic_range_eV": 0.0, "absorption_of_a_small_sphere_in_water_um2_per_um3": {"400 to 700 nm": 14, "700 to 1350 nm": 3.9}, "mean_interband_ε2_from_800_to_2500_nm": 33}, "structure": {"cell": {"a": 4.107, "b": 4.163, "c": 6.004}, "sites": [["Mn", "4e", 0, 0.25, 0.1141], ["Fe", "4e", 0, 0.25, 0.6293]], "relaxed_in": "r²SCAN", "starting_structure": "a calculated one from the Alexandria database"}, "ground_state": {"method": "r²SCAN", "program": "dft", "energy_above_hull_meV_per_atom": 108, "magnetic_order": "antiferromagnetic"}, "notes_on_the_results": {"notes": ["The free electrons' plasma energy is 3.65 eV (4.9 along a, 3.4 along b and 2.1 along c). The plasmon is given for light polarised along a, where the crystal conducts best. That polarisation's ε₁ first rises through zero at 1.04 eV, but with an ε₂ of 24 that is too damped to count as a plasmon. The lowest zero that is sharp, or has little loss, is the plasmon at 15.63 eV.", "Up to 8 eV, the mean ε₂ of the transitions between bands has a local peak of 36 at 1.6 eV. For light polarised along a, the ε₂ of the transitions between bands is already over 1 at 0.3 eV, the lowest energy that is looked at, so no onset is given. A clear window, in which it stays under 1 just above the plasmon, is looked for only where the plasmon lies under 5 eV.", "At 633 nm, by axis, ε is −7.9 + 21i along a, −9.1 + 23i along b and 4.5 + 28i along c. Depending on the polarisation, it reflects 63% along a, 64% along b and 57% along c, a contrast of 7 points.", "The absorption of a small sphere of it in water has no strong, clear peak between 0.5 and 5 eV, but rises to 65 μm² per μm³ by 5 eV. The sphere's plasmon needs ε₁ near −3.5 and a small ε₂.", "From 1.62 eV to 2.59 eV, ε₁ is negative for one polarisation and positive for another, and that is the widest of several such stretches. But to count as hyperbolic it has to be larger in size than ε₂ in both, and no such range is 0.05 eV wide. Within that stretch it comes nearest at 1.75 eV, where ε is −8.8 + 33i along a, −5.1 + 36i along b and 9.1 + 33i along c.", "The remaining notes are on the crystal's structure and ground state.", "The crystal's relaxation moved far from the starting structure.", "The crystal's relaxation began in space group Pnma with 8 atoms in the primitive cell, and ended within 0.03 Å of the higher symmetry of space group Imma."]}, "run_times": {"this_property": ["r²SCAN single point with independent-particle optics (8 atoms, 840 k-points, 420-point k-mesh for the optics, 139 bands, k·p interpolation between the k-points, spin-polarised): 69 s on 16 vCPUs (AMD EPYC)."]}}